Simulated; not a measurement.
{"material": "amorphous Ta₇₁Zr₂₉ oxide", "nominal_atomic_percent": {"O": 70.19, "Ta": 21.16, "Zr": 8.64}, "how_its_cells_were_made": "The learned potential PET-MAD-S 1.6 cooled 6 melts of about 104 atoms (starting temperature 4200 to 4500 K) at 92 to 99 K/ps, with its pressure corrected to DFT's, to 45% of their starting temperature, and then to 300 K in a few ps. VASP, in r²SCAN+rVV10 without spin, then relaxed each glass's atoms and volume at 0 K. Springs kept the hot anions from pairing. So fast a quench leaves more disorder than a real glass has, and the composition may really crystallise or unmix.", "cell": "Number 1 of 6. One cell's values scatter about the glass's.", "atoms_in_the_cell": {"O": 73, "Ta": 22, "Zr": 9}, "structure": {"method": "A learned potential's quench, last relaxed in r²SCAN+rVV10 by our DFT code.", "cubic_cell_side_angstrom": 11.181, "positions_angstrom": {"O": [[6.7, 5.12, 8.69], [7.67, 1.99, 7.2], [8.58, 8.72, 7.11], [1.91, 0.32, 8.94], [5.73, 4.14, 0.12], [0.08, 8.17, 10.95], [5.55, 9.82, 6.28], [9.08, 7.71, 1.37], [1.86, 4.86, 3.18], [7.93, 7.04, 4.82], [8.84, 5.71, 7.13], [2.07, 10.6, 1.67], [0.08, 10.84, 10.91], [6.68, 7.29, 7.01], [0.88, 3.88, 5.82], [5.41, 1.94, 6.43], [6.41, 7.53, 2.22], [6.06, 5.19, 3.85], [10.91, 9.53, 5.72], [2.74, 7.99, 1.19], [6.89, 11.15, 8.85], [9.9, 0.83, 4.83], [3.33, 1.55, 10.52], [2.52, 6.94, 9.93], [2.46, 1.75, 6.73], [0.26, 5.51, 10.54], [5.98, 1.29, 0.22], [3.78, 1.25, 1.8], [10.14, 3.36, 7.76], [8.67, 0.92, 10.77], [8.22, 9.8, 0.52], [9.92, 0.07, 8.14], [3.83, 6.0, 2.23], [4.83, 2.87, 8.71], [10.63, 6.66, 4.89], [10.66, 2.44, 10.07], [8.86, 3.76, 0.32], [7.63, 10.92, 5.95], [10.27, 0.0, 2.19], [1.06, 1.77, 0.92], [1.22, 8.86, 8.42], [0.42, 5.8, 7.97], [5.85, 8.19, 4.58], [4.23, 8.56, 8.85], [7.49, 2.88, 9.42], [4.03, 10.06, 3.78], [8.95, 5.71, 9.8], [3.84, 1.62, 4.35], [1.6, 2.21, 3.47], [9.13, 5.63, 2.82], [7.4, 7.8, 9.84], [6.97, 2.04, 4.28], [8.68, 9.29, 4.17], [9.11, 2.35, 2.52], [3.67, 4.04, 5.32], [7.49, 5.94, 0.67], [4.31, 0.14, 8.06], [5.24, 7.01, 0.07], [10.79, 8.79, 2.96], [11.02, 3.88, 1.48], [4.3, 6.79, 5.76], [9.32, 3.85, 5.04], [0.37, 6.53, 1.93], [1.32, 10.94, 4.16], [2.96, 3.74, 0.74], [2.99, 9.89, 10.48], [5.1, 3.37, 2.41], [2.11, 3.37, 8.85], [5.84, 9.57, 0.05], [2.5, 7.85, 4.09], [10.05, 7.79, 8.7], [2.95, 9.43, 6.47], [6.21, 4.45, 6.19]], "Ta": [[4.56, 2.6, 0.71], [7.13, 8.04, 0.59], [3.01, 9.85, 8.35], [1.57, 3.45, 1.99], [6.09, 6.3, 5.44], [8.8, 2.26, 4.3], [3.96, 8.62, 5.12], [6.99, 11.08, 10.73], [6.4, 3.37, 7.79], [2.29, 2.87, 5.24], [7.5, 4.58, 10.43], [2.13, 6.79, 2.57], [1.84, 0.22, 11.16], [8.23, 7.02, 8.31], [10.69, 10.44, 4.06], [6.18, 0.33, 7.04], [3.78, 8.06, 10.77], [0.64, 7.14, 9.5], [7.39, 9.02, 5.6], [9.44, 7.28, 3.61], [2.93, 0.27, 3.24], [3.15, 1.85, 8.55]], "Zr": [[5.33, 3.16, 4.47], [10.53, 9.5, 7.61], [0.29, 4.04, 9.11], [10.1, 1.87, 0.81], [9.2, 1.78, 8.73], [10.27, 9.45, 1.01], [10.46, 5.08, 6.19], [9.87, 5.63, 0.93], [5.66, 5.57, 1.84]]}}, "density": {"method": "The volume that VASP's r²SCAN+rVV10 gave after the learned potential's quench.", "known_error": "It was 4% from the measured density (root mean square) in 45 oxide glasses and dense films.", "g_per_cm3": 7.09}, "thermal_conductivity": {"method": "Calculated by the harmonic theory of Allen and Feldman, in r²SCAN+rVV10 without spin, by our plane-wave PAW DFT code. That relaxed the cell's atoms again at its volume, to 0.003 eV/Å, and found its force constants by perturbation theory, at 500 eV and Γ. They were interpolated to 4×4×4 wavevectors, with the long-ranged forces of the Born charges. A mode's diffusivity sums its couplings to the others by the heat flux, and we gave that sum's delta function a Gaussian's standard deviation of 1.1 meV, which is four spacings of the lower half of the modes. The modes have Bose–Einstein statistics, and the structure is frozen at every temperature. Anharmonicity, the long free paths of sound waves, any electrons' heat and a film's interfaces are left out.", "known_error": "It usually reads low, and it failed its check on films. For about 55 bulk oxide glasses at room temperature, it gave a median 0.8 of the measured value, and 0.65 to 1.1 for eight in ten. About a quarter of those were measured as diffusivities, which we multiplied by our own heat capacities. For 19 oxide and nitride films the median was 0.8 too, but that range was 0.5 to 1.6, and it predicted the changes between one laboratory's films no better than assuming none. In–Zn and In–Ga–Zn oxides read 0.45 to 0.75, and no oxide of Hf or Zr could be checked. Other temperatures are nearly unchecked, and the cold values can be much lower still, as Si₃N₄'s was at 100 K.", "at_300_k_w_per_m_k": 0.765, "along_x_y_and_z_at_300_k_w_per_m_k": [0.742, 0.824, 0.728], "by_temperature_w_per_m_k": {"100 K": 0.392, "150 K": 0.531, "200 K": 0.634, "250 K": 0.709, "300 K": 0.765, "400 K": 0.837, "500 K": 0.879, "600 K": 0.905}}, "dielectric_response": {"method": "Perturbation theory in r²SCAN+rVV10 by our DFT code, on a shifted 2×2×2 mesh, with the ions' part from the harmonic modes at Γ. One soft mode can dominate that part in a cell.", "known_error": "These weren't themselves checked against measurements. In 356 oxide cells both constants were a median 2% above those of a method in VASP, whose static constant erred by about 25% against measured oxides. That one was 1.6 to 1.8 times too high for five of nine films with much La or Zr, and only 0.4 to 0.6 of the four highest measured constants, those of Nb₂O₅, SrTa₂O₆, LaLuO₃ and a bismuth borate.", "electronic_dielectric_constant": 4.44, "static_dielectric_constant": 20.6, "mean_born_charges_e": {"O": -2.52, "Ta": 6.12, "Zr": 5.48}}, "run_times": ["r²SCAN+rVV10 relaxation, perturbation theory with a field and Allen–Feldman sums in our DFT code (104 atoms): 575 s on 16 vCPUs (AMD EPYC)."]}